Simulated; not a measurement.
{"formula": "Y2N", "space_group": "R-3m", "property": "phonon-limited electrical resistivity", "method": {"name": "An attempt at harmonic phonons and their coupling to each spin's electrons by linear response in PBEsol, without spin–orbit coupling", "program": "dft", "known_error": "It leaves out magnons and disorder of the spins, and in our tests it gave 0.24 to 0.79 times the measured resistivities of seven magnets that are ordered at 300 K, and Fe's current a polarisation of 21%, against 77% measured in a film (arXiv:2412.20531)."}, "notes": ["It's in PBEsol since we don't run r²SCAN's linear response on magnets."], "caution": "The crystal's structure or ground state is in some doubt; see the notes after the results.", "values": {"resistivity_300K_microohm_cm": null}, "structure": {"cell": {"a": 3.509, "c": 17.685}, "sites": [["Y", "6c", 0, 0, 0.2585], ["N", "3a", 0, 0, 0]], "relaxed_in": "r²SCAN+rVV10", "starting_structure": "a calculated one from the Alexandria database"}, "ground_state": {"method": "r²SCAN+rVV10", "program": "dft", "energy_above_hull_meV_per_atom": 81, "magnetic_order": "antiferromagnetic"}, "notes_on_the_results": {"notes": ["No value is given. PBEsol loses its moments, so the response would be of another state than the ground state's. Either state may be the real one.", "The remaining notes are on the crystal's structure and ground state.", "Only some starts reach its moments, and DFT often gives such a metal moments that the real one lacks, so this one's may not be real."]}, "run_times": {"this_property": ["PBEsol single point, 3 runs (6 atoms): from 9 s (100 k-points, spin-polarised) to 22 s (784 k-points, spin-polarised) on 4 vCPUs (Intel Xeon), summing to 45 s.", "PBEsol relaxation (6 atoms, 432 k-points, 6 steps): 17 s on 4 vCPUs (Intel Xeon).", "Together these used 4.1 vCPU-minutes."]}}